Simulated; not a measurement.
{"formula": "LaSiP3", "space_group": "P2_1/c", "property": "dielectric response", "method": {"name": "r²SCAN perturbation theory, at 0 K", "program": "dft", "known_error": "In our tests against measurements, in r²SCAN, electronic permittivities of main-group and closed-shell compounds were typically 4% too high (65 crystals), and static ones under 20 were 4% off (85, mostly measured at room temperature)."}, "notes": ["In our tests on crystals that have gaps under 1.5 eV and no Pb or Bi, the electronic permittivity was up to 40% off.", "The indices and the reflectance, at normal incidence, hold well below the gap and above the vibrations, and the polarisability is by Clausius and Mossotti's relation. A single permittivity is a mean over directions, and the single index and the reflectance follow from the mean electronic permittivity. The principal indices are listed lowest first, and the birefringence is their spread.", "Tensors have x along a and y in the plane of a and b, and a Born tensor is that of the atom at its site's listed position, with a row for each direction of the field. An element's sites are numbered in the structure's order.", "The listed frequencies are harmonic, at Γ and transverse, with each degenerate set given once. Stability away from Γ wasn't calculated."], "caution": "Some of these results are doubtful; see the notes after them.", "values": {"static_permittivity": 17.8, "electronic_permittivity": 11.2, "ionic_permittivity": 6.6, "refractive_index": 3.35, "principal_refractive_indices": [3.301, 3.355, 3.396], "birefringence": 0.095, "reflectance_below_the_gap": 0.292, "electronic_polarisability_Å3_per_formula_unit": 20.4, "static_permittivity_tensor": [[18.7, 0, -1.0], [0, 17.2, 0], [-1.0, 0, 17.6]], "electronic_permittivity_tensor": [[11.4, 0, 0.1], [0, 10.9, 0], [0.1, 0, 11.4]], "born_charges_e": [{"site": "La", "mean": 3.96, "tensor": [[4.5, -0.21, 0.12], [-0.12, 4.16, 0.46], [0.1, 0.28, 3.23]]}, {"site": "Si", "mean": 2.25, "tensor": [[1.71, -0.09, 0.04], [-0.52, 2.19, -0.58], [-0.39, -0.4, 2.84]]}, {"site": "P1", "mean": -1.47, "tensor": [[-1.16, 0.42, -0.37], [0.03, -1.49, -0.29], [-0.14, -0.26, -1.78]]}, {"site": "P2", "mean": -2.88, "tensor": [[-3.25, 0.06, -0.23], [0.31, -2.57, -0.34], [-0.11, -0.19, -2.81]]}, {"site": "P3", "mean": -1.86, "tensor": [[-1.81, -0.23, 0.45], [-0.04, -2.29, -0.15], [0.54, -0.14, -1.48]]}], "infrared_active_frequencies_cm-1": [67, 69, 70, 95, 98, 107, 108, 112, 136, 179, 179, 189, 192, 215, 218, 228, 233, 245, 265, 326, 326, 427, 427, 459, 461, 499, 511], "permittivity_that_each_adds": [0.33, 0.18, 0.03, 0.22, 0.24, 0.25, 0.29, 0.74, 0.11, 0.38, 1.2, 0.01, 0.16, 0.12, 0.1, 0.36, 0.19, 0.84, 0.02, 0.06, 0.01, 0.19, 0.0, 0.29, 0.0, 0.25, 0.03], "other_optical_frequencies_cm-1": [56, 70, 85, 114, 114, 127, 155, 163, 180, 190, 207, 211, 214, 215, 244, 260, 271, 272, 356, 358, 390, 391, 448, 449, 459, 459, 499, 501, 527, 536], "highest_polar_longitudinal_frequency_cm-1": 517}, "structure": {"cell": {"a": 4.359, "b": 12.88, "c": 7.904, "beta": 93.62}, "sites": [["La", "4e", 0.1724, 0.1876, 0.0402], ["Si", "4e", 0.4724, 0.5542, 0.82], ["P", "4e", 0.1601, 0.058, 0.4555], ["P", "4e", 0.3213, 0.7099, 0.7429], ["P", "4e", 0.3321, 0.526, 0.3986]], "relaxed_in": "r²SCAN", "starting_structure": "a calculated one from the Open Quantum Materials Database"}, "ground_state": {"method": "r²SCAN", "program": "dft", "energy_above_hull_meV_per_atom": 5, "magnetic_order": "none"}, "notes_on_the_results": {"notes": ["The k-mesh may be coarse for the vibrations. It wasn't refined further, since a small error in their forces would change the static permittivity by under 4%.", "The least direct gap is only 1.18 eV in r²SCAN, whose gaps are usually too narrow, so the electronic permittivity and the figures that follow from it may be too large. In our tests r²SCAN's ε∞ was 7% above measurement in GaAs, but 29% in Cu₂O, whose band edge has d states.", "Of the 6.60 that the ions add to the mean permittivity, 1.20 comes from the vibration at 179 cm⁻¹ (kinetic energy 85% P), 0.84 from that at 245 cm⁻¹ (88% P) and 0.74 from that at 112 cm⁻¹ (40% P, 33% La and 27% Si). The lowest vibration that adds 0.1 or more is at 67 cm⁻¹ (49% La and 43% P), and adds 0.33. The polar vibrations' mean frequency, weighted by what each adds and taken over inverse squares, is 134 cm⁻¹.", "The lowest optical vibration's kinetic energy is 90% La, and the highest one's 62% Si and 37% P.", "The structure's symmetry forbids piezoelectricity.", "The remaining notes are on the crystal's structure and ground state.", "The crystal lies 5 meV per atom above another structure of this formula, one from the Materials Project in space group Pna2_1.", "At its size, the gap in r²SCAN is typically 20 to 40% too narrow, by our tests, and can be under half the real one."]}, "run_times": {"this_property": ["r²SCAN DFPT Γ-point phonons, permittivity and Born charges with their ground state (20 atoms, 56 k-points, 56-point k-mesh for the density and further k-points of its own for the field's response): 2.0 min on 16 vCPUs (AMD EPYC)."]}}